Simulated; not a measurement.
{"property": "how strain changes a point defect's energies", "host": "zinc-blende CdTe", "formula": "CdTe", "defect": "As on a site of Te paired with In on a site of Cd", "symbol": "As_Te–In_Cd", "method": "Plane-wave PAW DFT, in a supercell of 256 sites with one k-point away from Γ, Gaussian smearing of 0.01 eV and no symmetry, at 0 K and without vibrations, dispersion or spin–orbit coupling. Each charge starts from its own lowest site, structure and spin, which a search of many sites, rebonded shapes and random moves had found in r²SCAN and HSE06, without strain and with an older build. HSE06 relaxed the atoms to 0.005 eV/Å without strain, and to 0.01 at each strain of the series. DD-r²SCAN and r²SCAN each moved the atoms again, without strain. Each method has its own lattice and elastic constants, and its cutoff's middle is 390 eV in HSE06, 450 eV in DD-r²SCAN and 450 eV in r²SCAN. DD-r²SCAN is a dielectric-dependent global hybrid on r²SCAN, whose 13.3% of exact exchange is the inverse of r²SCAN's optical permittivity. Each relaxed cell was searched for lower electronic states. A strained one starts from the unstrained structure and magnetic order, so another form may come lower under strain. Dipoles come from the stress less the perfect supercell's, averaged over the defect's own symmetry.", "known_error": "Against measurements, and as a share of their mean size, HSE06 missed the volumes of 12 dopants in Si, Ge, GaAs and diamond by 20% on average, the pressure shifts of 16 levels in Si, Ge, GaAs and InP by 19%, and the traceless dipoles of 6 defects in Si and diamond by 26%, with every clear sign right. Most of those levels' shifts are largely the band's own. No other host was checked, and so no oxide or nitride.", "definitions": "Strain and stress are positive in tension. The conventional cell's a lies along x and its b in the plane of x and y, and tensors are listed as xx, yy, zz, yz, xz and xy. The elastic dipole is minus the formation energy's slope in the strain, with the atoms' chemical potentials fixed. The relaxation volume is that energy's slope in the pressure, where 1 Å³ is 6.24 meV/GPa. It's the crystal's change of volume at a fixed number of sites. An atom's listed neighbours are only its nearest, and may leave out bonds that are over about a tenth longer. Under biaxial strain the crystal is a film on the named plane with a free face, and under uniaxial stress a bar along the named direction with free sides, both by linear elasticity. Slopes are for the printed orientation under each equivalent plane or direction. The series takes at each sign the one that lowers the energy most, as if the defect could turn.", "notes": [], "host_crystal": {"space_group": "F-43m", "a_b_c_Å": {"HSE06": [6.564, 6.564, 6.564], "DD-r²SCAN": [6.542, 6.542, 6.542], "r²SCAN": [6.557, 6.557, 6.557]}, "volume_per_atom_Å3": {"HSE06": 35.35, "DD-r²SCAN": 34.99, "r²SCAN": 35.25}, "bulk_modulus_GPa": {"HSE06": 40, "DD-r²SCAN": 42, "r²SCAN": 40}, "elastic_constants_in_HSE06_GPa": {"C11": 52, "C12": 33, "C44": 20}, "band_gap_eV": {"HSE06": 1.5, "DD-r²SCAN": 1.83, "r²SCAN": 1.17}, "gap_under_pressure_meV_per_GPa": {"HSE06": 86.0, "DD-r²SCAN": 83.7, "r²SCAN": 79.7}}, "states": [{"charge": 0, "net_spin_μB": 0, "structure_in_HSE06": {"point_group_within_0.04_Å": "3m", "in_words": "One In has 1 As at 2.59 Å and 3 Te at 2.87 Å, and lies 0.26 Å from a site of Cd, which in the perfect crystal has 4 neighbours at a mean 2.84 Å. One As has 1 In at 2.59 Å and 3 Cd at 2.63 Å, and lies on a site of Te, which in the perfect crystal has 4 neighbours at a mean 2.84 Å.", "nearest_atoms_Å": ["In -0.75 -0.75 0.75", "As 0.75 0.75 -0.75", "Cd 2.25 -0.81 -2.25", "Cd -0.81 2.25 -2.25", "Cd 2.25 2.25 0.81", "Te -2.50 0.71 2.50", "Te -2.50 -2.50 -0.71", "Te 0.71 -2.50 2.50"]}, "Bader_charges_and_volumes_in_HSE06": "In +0.86 e and 25.3 Å³; As -0.74 e and 35.2 Å³; the perfect host's Cd +0.63 e and 24.9 Å³; the perfect host's Te -0.63 e and 45.7 Å³", "elastic_dipole_eV": {"HSE06": [-3.4, -3.4, -3.4, 0.2, 0.2, -0.2], "DD-r²SCAN": [-3.6, -3.6, -3.6, 0.2, 0.2, -0.2], "r²SCAN": [-3.4, -3.4, -3.4, 0.2, 0.2, -0.2]}, "relaxation_volume_Å3": {"HSE06": -13.7, "DD-r²SCAN": -13.8, "r²SCAN": -13.6}, "slopes_of_the_formation_energy": {"meV_per_%_of_biaxial_strain": {"(0 0 1), (0 1 0), (1 0 0)": {"HSE06": 24, "DD-r²SCAN": 24, "r²SCAN": 22}}, "meV_per_%_of_strain_under_uniaxial_stress": {"[1 1 0], [1 0 -1], [0 1 -1]": {"HSE06": 14, "DD-r²SCAN": 14, "r²SCAN": 13}, "[1 -1 0], [0 1 1], [1 0 1]": {"HSE06": 10, "DD-r²SCAN": 10, "r²SCAN": 9}}}}], "agreement_of_the_methods": "Each of the defect's volumes and slopes has 3 methods. Of the 4 that aren't close to zero, they agree on every sign, and their range is a median 5% of the largest size.", "series_in_HSE06": {"hydrostatic_pressure": {"volume_change_%": [-1.5, 0.0, 1.5], "pressure_GPa": [0.61, 0.0, -0.57], "band_gap_eV": [1.552, 1.501, 1.45], "charge_0": {"change_in_formation_energy_meV": [-52, 0, 50], "mean_distance_from_In_to_its_1_nearest_As_Å": [2.58, 2.591, 2.604], "mean_distance_from_As_to_its_1_nearest_In_Å": [2.58, 2.591, 2.604]}}, "biaxial_strain_on_(0 0 1)_unless_another_is_named": {"strain_%": [-2.0, -1.0, 0.0, 1.0, 2.0], "stress_GPa": [-0.88, -0.43, 0.0, 0.41, 0.79], "volume_change_per_unit_strain": 0.7, "band_gap_eV": [1.487, 1.497, 1.501, 1.427, 1.356], "charge_0": {"change_in_formation_energy_meV": [-45, -23, 0, 24, 49], "mean_distance_from_In_to_its_1_nearest_As_Å": [2.581, 2.586, 2.591, 2.596, 2.601], "mean_distance_from_As_to_its_1_nearest_In_Å": [2.581, 2.586, 2.591, 2.596, 2.601]}}, "uniaxial_stress_along_[1 1 0]_unless_another_is_named": {"strain_%": [-1.0, 0.0, 1.0], "stress_GPa": [-0.42, 0.0, 0.41], "volume_change_per_unit_strain": 0.35, "band_gap_eV": [1.472, 1.501, 1.464], "charge_0": {"direction": ["[1 1 0]", null, "[1 -1 0]"], "change_in_formation_energy_meV": [-13, 0, 10], "mean_distance_from_In_to_its_1_nearest_As_Å": [2.587, 2.591, 2.592], "mean_distance_from_As_to_its_1_nearest_In_Å": [2.587, 2.591, 2.592]}}}, "run_times": ["HSE06 relaxation and search for lower states of the perfect supercell, in the DFT code (256 atoms): 171 s on one H100.", "HSE06 relaxation and search for lower states, in the DFT code (256 atoms): 192 s on one H100.", "HSE06 relaxations and searches for lower states under strain of the perfect supercell, in the DFT code, 4 runs (256 atoms): 313 to 651 s each on one H100.", "HSE06 relaxations and searches for lower states under strain, in the DFT code (256 atoms): 1,483 s on one H100.", "DD-r²SCAN relaxation and search for lower states of the perfect supercell, in the DFT code (256 atoms): 246 s on one H100.", "DD-r²SCAN relaxation and search for lower states, in the DFT code (256 atoms): 330 s on one H100.", "r²SCAN relaxation and search for lower states of the perfect supercell, in the DFT code (256 atoms): 874 s on 32 vCPUs (Intel Xeon).", "r²SCAN relaxation and search for lower states, in the DFT code (256 atoms): 783 s on 32 vCPUs (AMD EPYC 9755)."]}